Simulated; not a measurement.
{"formula": "Gd3MgAlS7", "space_group": "P6_3", "property": "phonon spectrum", "method": {"name": "harmonic phonons by finite displacements in r²SCAN", "program": "The DFT code for the forces and phonopy 4.13 for the interpolation, with our own scripts for the force constants and sums", "known_error": "In our tests of r²SCAN on magnetic insulators, mostly with a U, the highest optical frequency at Γ, without any longitudinal shift, was typically 1% from the measured one and at worst 35% (17 crystals), and the entropy, which lacks the spins' part, up to 22% too low (4)."}, "notes": ["The force constants are from frozen waves at 8 distinct wavevectors, on a superlattice that is at least 12 Å across.", "Its magnetic state has less symmetry than its space group, as has any distortion that comes with it, which can split modes, and where it makes two kinds of one named point, the softer is listed.", "The LO–TO splitting is from Born charges and ε∞ found by perturbation theory with PBEsol, on the crystal as relaxed in PBEsol, so the longitudinal modes and the highest frequency are less sure than the rest.", "The optical frequencies at Γ are without the shift of the longitudinal modes.", "The sums over the modes are given whether or not the crystal survives to each temperature, and leave out anharmonicity, thermal expansion and the spins' part.", "An instability between the calculated wavevectors could be missed, as could a weak one to a uniform strain.", "The Debye temperature is that of a Debye spectrum with the same mean frequency, and can lie far from the usual one, which rests on the sound waves.", "The dispersion's lines are in the reciprocal axes of the conventional cell, and run from Γ up to the wave that doubles the primitive cell. A point with * is interpolated, which is least sure for the lowest branches, and can make a real mode imaginary. At ζ = 0 the longitudinal modes have their shift for that direction. The moments make some equivalent directions unlike. Each line is only one of those, and its indices don't say which.", "The remaining notes are on the crystal's structure and ground state.", "The gap in r²SCAN is typically 20 to 30% too narrow, by our tests.", "r²SCAN can choose the wrong magnetic order, or give one to a crystal that really has none."], "caution": "The crystal's structure or ground state is in some doubt; see the notes after the results.", "structure": {"cell": {"a": 9.78, "c": 6.171}, "sites": [["Gd", "6c", 0.1512, 0.38, 0], ["Mg", "2a", 0, 0, 0.3244], ["Al", "2b", "1/3", "2/3", 0.4231], ["S", "2b", "1/3", "2/3", 0.7852], ["S", "6c", 0.0946, 0.5734, 0.2696], ["S", "6c", 0.1024, 0.2413, 0.5843]], "relaxed_in": "r²SCAN", "starting_structure": "a calculated one from the Materials Project"}, "values": {"has_imaginary_modes": false, "highest_frequency_cm-1": 490, "optical_frequencies_at_gamma_cm-1": [49, 69, 72, 72, 78, 78, 86, 86, 89, 92, 92, 98, 98, 114, 129, 141, 141, 148, 148, 154, 154, 157, 162, 177, 183, 183, 195, 196, 196, 201, 201, 203, 208, 217, 217, 221, 221, 231, 234, 234, 235, 235, 241, 251, 251, 251, 252, 252, 270, 272, 272, 274, 275, 275, 284, 284, 295, 301, 339, 339, 346, 358, 366, 432, 432, 447, 447, 472, 476], "highest_longitudinal_frequency_at_gamma_cm-1": 489, "frequencies_at_zone_boundary_cm-1": {"M": [44, 44, 52, 53, 66, 69, 71, 77, 77, 78, 86, 86, 92, 94, 95, 102, 111, 118, 132, 144, 146, 149, 156, 157, 163, 176, 177, 184, 189, 190, 193, 195, 197, 205, 207, 210, 217, 220, 223, 226, 228, 231, 233, 236, 238, 239, 248, 248, 252, 259, 266, 268, 269, 272, 276, 279, 281, 294, 296, 296, 300, 338, 347, 352, 360, 360, 432, 446, 449, 452, 473, 475], "L": [55, 55, 63, 63, 67, 67, 69, 69, 77, 77, 86, 86, 95, 95, 104, 104, 112, 112, 145, 145, 150, 150, 163, 163, 166, 166, 181, 181, 187, 187, 194, 194, 199, 199, 204, 204, 208, 208, 215, 215, 222, 222, 235, 235, 240, 240, 252, 252, 255, 255, 263, 263, 280, 280, 293, 293, 298, 298, 301, 301, 303, 303, 328, 328, 366, 366, 440, 440, 441, 441, 485, 485], "A": [55, 55, 60, 60, 63, 63, 67, 67, 71, 71, 95, 95, 98, 98, 102, 102, 116, 116, 144, 144, 145, 145, 163, 163, 170, 170, 175, 175, 190, 190, 193, 193, 195, 195, 206, 206, 207, 207, 221, 221, 225, 225, 232, 232, 236, 236, 252, 252, 254, 254, 268, 268, 281, 281, 294, 294, 294, 294, 301, 301, 302, 302, 332, 332, 366, 366, 439, 439, 440, 440, 488, 488]}, "dispersion_cm-1": {"(ζ, 0, 0)": {"ζ = 0": [0, 0, 0, 49, 69, 72, 72, 78, 78, 86, 86, 89, 92, 93, 98, 98, 114, 129, 141, 144, 148, 148, 154, 157, 162, 170, 177, 183, 183, 195, 196, 201, 201, 203, 206, 208, 217, 219, 221, 221, 231, 234, 234, 235, 237, 241, 251, 251, 251, 251, 270, 270, 272, 272, 274, 275, 284, 284, 294, 295, 301, 339, 346, 348, 358, 366, 432, 447, 447, 447, 472, 476], "ζ = 1/4*": [27, 29, 42, 52, 66, 71, 71, 75, 76, 83, 85, 88, 92, 95, 95, 97, 113, 127, 136, 143, 148, 150, 154, 157, 164, 171, 179, 183, 185, 191, 196, 197, 198, 205, 207, 208, 217, 219, 223, 224, 226, 232, 235, 236, 238, 239, 249, 250, 252, 255, 266, 268, 270, 275, 276, 277, 282, 288, 294, 298, 300, 339, 348, 349, 358, 364, 432, 446, 448, 450, 472, 476], "ζ = 1/2": [44, 44, 52, 53, 66, 69, 71, 77, 77, 78, 86, 86, 92, 94, 95, 102, 111, 118, 132, 144, 146, 149, 156, 157, 163, 176, 177, 184, 189, 190, 193, 195, 197, 205, 207, 210, 217, 220, 223, 226, 228, 231, 233, 236, 238, 239, 248, 248, 252, 259, 266, 268, 269, 272, 276, 279, 281, 294, 296, 296, 300, 338, 347, 352, 360, 360, 432, 446, 449, 452, 473, 475]}, "(ζ, ζ, 0)": {"ζ = 0": [0, 0, 0, 49, 69, 72, 72, 78, 78, 86, 86, 89, 92, 93, 98, 98, 114, 129, 141, 144, 148, 148, 154, 157, 162, 170, 177, 183, 183, 195, 196, 201, 201, 203, 206, 208, 217, 219, 221, 221, 231, 234, 234, 235, 237, 241, 251, 251, 251, 251, 270, 270, 272, 272, 274, 275, 284, 284, 294, 295, 301, 339, 346, 348, 358, 366, 432, 447, 447, 447, 472, 476], "ζ = 1/3*": [46, 54, 54, 58, 62, 62, 72, 72, 80, 80, 80, 84, 95, 95, 95, 104, 117, 117, 124, 143, 146, 146, 158, 160, 160, 176, 176, 187, 187, 192, 193, 193, 199, 205, 205, 214, 214, 216, 223, 228, 228, 231, 236, 236, 236, 240, 246, 246, 252, 264, 266, 266, 272, 272, 276, 276, 289, 293, 293, 294, 302, 342, 342, 354, 359, 359, 433, 448, 448, 452, 474, 474], "ζ = 1/2": [44, 44, 52, 53, 66, 69, 71, 77, 77, 78, 86, 86, 92, 94, 95, 102, 111, 118, 132, 144, 146, 149, 156, 157, 163, 176, 177, 184, 189, 190, 193, 195, 197, 205, 207, 210, 217, 220, 223, 226, 228, 231, 233, 236, 238, 239, 248, 248, 252, 259, 266, 268, 269, 272, 276, 279, 281, 294, 296, 296, 300, 338, 347, 352, 360, 360, 432, 446, 449, 452, 473, 475]}, "(0, 0, ζ)": {"ζ = 0": [0, 0, 0, 49, 69, 72, 72, 78, 78, 86, 86, 89, 92, 92, 98, 98, 123, 129, 141, 141, 148, 148, 154, 154, 157, 177, 177, 183, 183, 196, 196, 199, 201, 201, 203, 208, 217, 217, 221, 221, 231, 234, 234, 235, 235, 241, 251, 251, 251, 251, 266, 272, 272, 274, 275, 275, 284, 284, 289, 301, 310, 339, 339, 346, 360, 366, 432, 432, 447, 447, 476, 489], "ζ = 1/4*": [37, 38, 54, 63, 64, 68, 68, 70, 72, 80, 81, 89, 96, 96, 99, 100, 126, 132, 142, 144, 148, 148, 152, 154, 158, 176, 177, 178, 180, 187, 196, 198, 201, 201, 203, 210, 213, 215, 223, 224, 227, 229, 231, 233, 237, 240, 249, 252, 255, 257, 262, 264, 267, 274, 276, 286, 290, 294, 298, 299, 313, 327, 328, 345, 363, 365, 434, 435, 445, 445, 481, 490], "ζ = 1/2": [55, 55, 60, 60, 63, 63, 67, 67, 71, 71, 95, 95, 98, 98, 102, 102, 116, 116, 144, 144, 145, 145, 163, 163, 170, 170, 175, 175, 190, 190, 193, 193, 195, 195, 206, 206, 207, 207, 221, 221, 225, 225, 232, 232, 236, 236, 252, 252, 254, 254, 268, 268, 281, 281, 294, 294, 294, 294, 301, 301, 302, 302, 332, 332, 366, 366, 439, 439, 440, 440, 488, 488]}}, "density_of_states": {"bin_width_cm-1": 25, "percent_of_modes": [0, 2, 9, 10, 4, 6, 6, 10, 11, 9, 9, 9, 3, 3, 3, 0, 0, 5, 0, 3]}, "mean_frequency_cm-1": 215, "mean_frequency_by_element_cm-1": {"Gd": 99, "Mg": 263, "Al": 338, "S": 240}, "debye_temperature_of_the_mean_frequency_K": 412, "widest_gap_cm-1": 65, "branch_groups": [{"branches": 66, "range_cm-1": [0, 367], "kinetic_energy_percent": {"S": 60, "Gd": 27}}, {"branches": 4, "range_cm-1": [432, 452], "kinetic_energy_percent": {"Al": 56, "S": 43}}, {"branches": 2, "range_cm-1": [472, 490], "kinetic_energy_percent": {"Al": 62, "S": 37}}], "zero_point_energy_meV_per_atom": 40.0, "vibrational_free_energy_meV_per_atom": {"50 K": 39, "100 K": 36, "200 K": 21, "298 K": -5, "600 K": -125, "1000 K": -342}, "vibrational_entropy_J_per_K_mol_atoms": {"50 K": 2.9, "100 K": 9.1, "200 K": 20.7, "298 K": 29.2, "600 K": 45.7, "1000 K": 58.2}, "isochoric_heat_capacity_J_per_K_mol_atoms": {"50 K": 5.5, "100 K": 12.9, "200 K": 20.1, "298 K": 22.4, "600 K": 24.3, "1000 K": 24.7}, "isochoric_specific_heat_at_298_K_J_per_g_K": 0.36, "mean_on_site_force_constant_N_per_m": {"Gd": 115, "Mg": 107, "Al": 215, "S": 122}, "rms_displacement_along_one_axis_at_298_K_Å": {"Gd": 0.09, "Mg": 0.089, "Al": 0.087, "S": 0.088}, "rms_displacement_along_one_axis_at_0_K_Å": {"Gd": 0.036, "Mg": 0.055, "Al": 0.05, "S": 0.051}, "rms_displacement_by_axis_at_298_K_Å": {"Gd": {"c": 0.091, "perpendicular to c": 0.09}, "Mg": {"c": 0.085, "perpendicular to c": 0.091}, "Al": {"c": 0.076, "perpendicular to c": 0.092}, "S": {"c": 0.087, "perpendicular to c": 0.088}}}, "ground_state": {"method": "r²SCAN", "program": "dft", "energy_above_hull_meV_per_atom": 10, "magnetic_order": "antiferromagnetic", "kind_of_order_is_decided_in_this_method": false}, "notes_on_the_results": {"notes": ["The zone's boundary is listed only where a wave doubles the cell. The softest mode there has 80% of its kinetic energy on Gd and 17% on S, and moves the atoms mostly perpendicular to c. Gd moves furthest.", "The forces are those of its calculated antiferromagnetic order at 0 K.", "The remaining notes are on the crystal's structure and ground state.", "The magnetic order is undecided, since the lowest states are too close to rank with confidence."]}, "run_times": {"this_property": ["r²SCAN single point, 327 runs (spin-polarised): from 46 s (24 atoms, 64 k-points) to 2.6 min (48 atoms, 32 k-points) on 16 vCPUs (AMD EPYC), summing to 9.6 h.", "PBEsol single point, 2 runs (24 atoms, spin-polarised): 22 s (36 k-points) and 45 s (80 k-points) on 16 vCPUs (AMD EPYC).", "PBEsol relaxation (24 atoms, 36 k-points, spin-polarised, 6 steps): 47 s on 16 vCPUs (AMD EPYC).", "PBEsol single point with band energies, 2 runs (24 atoms, 80 k-points, spin-polarised): 73 s (bands at 59 k-points) and 98 s (bands at 108 k-points) on 16 vCPUs (AMD EPYC).", "PBEsol DFPT permittivity and Born charges with their ground state (24 atoms, 36 k-points, further k-points of its own for the field's response, spin-polarised): 4.2 min on 16 vCPUs (AMD EPYC).", "phonopy, phonon spectrum and thermal properties from given force constants (24 atoms): 7 s on 4 vCPUs (AMD EPYC).", "phonopy, phonon density of states from given force constants (24 atoms): 3 s on 4 vCPUs (AMD EPYC).", "phonopy, phonon dispersion from given force constants (24 atoms): 2 s on 4 vCPUs (AMD EPYC).", "Together these used 156 vCPU-hours."]}}